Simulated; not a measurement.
{"formula": "Zr3CoNiIrAl3", "space_group": "P-6", "property": "relaxed structure and formation energy", "method": {"name": "r²SCAN", "program": "dft", "known_error": "On magnetic metals in our tests, it missed measured formation enthalpies by 0.08 eV per atom and volumes by 2% on average. Its competing phases and elements may have used any of our builds. Put on one zero, their energies agreed within 0.13 meV per atom in nine of ten, but about one magnetic run in fifty ended in another state."}, "notes": ["A learned potential took the relaxation's first steps, and DFT finished it. No distortion of lower symmetry was looked for, except any that an order of spins or orbitals brings, so the crystal may be unstable against one.", "The values with spin–orbit coupling rest on a further run, with no atom moved and the spins started along c. All the others leave it out.", "The hull is built from a list of measured and predicted phases of these elements, in the same method. Most of those were relaxed by a learned potential and then loosely by DFT, which in a few left the potential's cell as it was.", "In our tests the cohesive energies of 22 transition metals missed by 0.4 eV per atom on average, and a compound carries its elements' errors in proportion.", "The states at the Fermi level are averaged over about 0.1 eV.", "Our list of phases has no other structure of this formula, so none was compared.", "r²SCAN puts the magnetic metals Cr, Fe and Co too low in energy beside many of their compounds, so one that has been made can seem unstable, most of all where that element is among its competing phases. In our tests, the formation energies of CoSb, Co₂P, Zr₂Co, HfCo₂, FeGe, FeSi and Cr₃Si lay about 0.1 to 0.2 eV per atom above measured ones, but those of Pt's alloys with Cr or Fe (CrPt₃, FePt, FePt₃ and Fe₃Pt) lay about as far below.", "r²SCAN can give a metal moments that are too large, or that the real one lacks, and can choose the wrong order."], "structure": {"cell": {"a": 7.045, "c": 3.413}, "sites": [["Zr", "3j", 0.3245, 0.0706, 0], ["Co", "1b", 0, 0, 0.5], ["Ni", "1c", "1/3", "2/3", 0], ["Ir", "1f", "2/3", "1/3", 0.5], ["Al", "3k", 0.0862, 0.6667, 0.5]], "relaxed_in": "r²SCAN", "before_relaxation": {"source": "a calculated one from the Open Quantum Materials Database", "space_group": "P-6", "cell": {"a": 7.04, "c": 3.457}, "sites": [["Zr", "3j", 0.3226, 0.0708, 0], ["Co", "1b", 0, 0, 0.5], ["Ni", "1c", "1/3", "2/3", 0], ["Ir", "1f", "2/3", "1/3", 0.5], ["Al", "3k", 0.0838, 0.6669, 0.5]]}}, "values": {"formation_energy_eV_per_atom": -0.744, "energy_above_hull_meV_per_atom": 17, "cohesive_energy_eV_per_atom": 5.67, "band_gap_eV": 0.0, "states_at_fermi_level_per_eV_per_atom": 0.47, "unenhanced_sommerfeld_coefficient_mJ_per_K2_per_mol_of_atoms": 1.12, "density_g_per_cm3": 7.52, "volume_Å3_per_atom": 16.3, "magnetic_order": "ferromagnetic", "kind_of_order_is_decided_in_this_method": true, "net_moment_μB_per_formula_unit": 0.65, "formation_energy_with_spin_orbit_eV_per_atom": -0.744, "band_gap_with_spin_orbit_eV": 0.0, "states_at_fermi_level_with_spin_orbit_per_eV_per_atom": 0.48, "dimensions_of_bonding": 3, "is_polar": false, "nearest_neighbours_Å": {"Ni–Al": 2.44, "Zr–Co": 2.69, "Ir–Al": 2.7}, "neighbours": {"Zr": "2 Co at 2.69 Å, 2 Ir at 2.77 Å, 1 Ni at 2.88 Å, 6 Al (2 at 2.97, 2 at 3.01 and 2 at 3.06 Å) and 2 Zr at 3.41 Å", "Co": "6 Zr at 2.69 Å and 3 Al at 2.70 Å", "Ni": "6 Al at 2.44 Å and 3 Zr at 2.88 Å", "Ir": "3 Al at 2.70 Å and 6 Zr at 2.77 Å", "Al": "2 Ni at 2.44 Å (89° apart), 1 Co at 2.70 Å, 1 Ir at 2.70 Å, 6 Zr (2 at 2.97, 2 at 3.01 and 2 at 3.06 Å) and 2 Al at 3.02 Å"}, "shortest_distances_of_other_pairs_Å": {"Co–Co": 3.41, "Ni–Ni": 3.41, "Ir–Ir": 3.41}, "lowest_mixture_of_other_formulas": [{"formula": "Zr6Ir5Al7", "space_group": "P6_3/mcm", "share_of_atoms": 0.4, "formation_energy_eV_per_atom": -1.01, "structure_is_by_analogy": true}, {"formula": "ZrNiAl", "space_group": "P-62m", "share_of_atoms": 0.267, "formation_energy_eV_per_atom": -0.677, "structure_is_from": "the Materials Project"}, {"formula": "Zr3Co2NiAl3", "space_group": "P-62m", "share_of_atoms": 0.2, "formation_energy_eV_per_atom": -0.588, "structure_is_from": "OQMD"}, {"formula": "Co2ZrAl", "space_group": "Fm-3m", "share_of_atoms": 0.089, "formation_energy_eV_per_atom": -0.513, "structure_is_from": "the Materials Project"}, {"formula": "ZrCo", "space_group": "Pm-3m", "share_of_atoms": 0.044, "formation_energy_eV_per_atom": -0.318, "structure_is_from": "the Materials Project"}], "energy_above_that_mixture_meV_per_atom": 17}, "notes_on_the_results": {"notes": ["The formation energy is relative to ω-Zr (lower in r²SCAN than its usual form), ferromagnetic fcc Co (lower in r²SCAN than its usual form), ferromagnetic fcc Ni, fcc Ir and fcc Al."]}, "run_times": {"relaxation_and_ground_state": ["The learned potential PET-OMat, first guess at the structure, which DFT may not use (9 atoms): 11 s on 4 vCPUs (AMD EPYC).", "r²SCAN single point, 6 runs (9 atoms): from 10 s (275 k-points, light settings) to 25 s (432 k-points, spin-polarised, light settings) on 4 vCPUs (AMD EPYC), summing to 1.8 min.", "r²SCAN single point, 8 runs (spin-polarised): from 12 s (9 atoms, 576 k-points, light settings) to 1.7 min (36 atoms, 192 k-points) on 16 vCPUs, summing to 5.8 min.", "r²SCAN relaxation, 5 runs (spin-polarised): from 18 s (9 atoms, 297 k-points, 5 steps) to 2.4 min (18 atoms, 384 k-points, 5 steps) on 16 vCPUs (AMD EPYC), summing to 5.0 min.", "r²SCAN single point, 2 runs (18 atoms, spin-polarised, light settings): 34 s (150 k-points) and 1.9 min (216 k-points) on 16 vCPUs (AMD EPYC).", "r²SCAN single point with band energies (9 atoms, 768 k-points, bands at 204 k-points, spin-polarised): 33 s on 16 vCPUs (AMD EPYC).", "r²SCAN single point with density of states (9 atoms, 144 k-points, 1,152-point k-mesh for the density of states, spin-polarised): 13 s on 16 vCPUs (AMD EPYC).", "r²SCAN+SOC single point with density of states (9 atoms, 144 k-points, 1,152-point k-mesh for the density of states): 30 s on 16 vCPUs (AMD EPYC).", "Together these used 4.0 vCPU-hours."]}}